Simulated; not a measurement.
{"formula": "Li2AuGa", "space_group": "F-43m", "property": "Bader charges", "method": {"name": "r²SCAN, with Bader's analysis of the density", "program": "our DFT code", "known_error": "In our tests on over 100 crystals, our DFT code's and VASP's mean charges of an element differed by 0.01 e in the median, and by about 0.3 e at most, in perchlorates, where our DFT code's match a calculation with all the electrons."}, "notes": ["A Bader charge is not an oxidation state: in a salt it's usually smaller, and in an alloy it also counts how the atoms share the space.", "Our own script averages the atoms' charges, and gives any maximum of the density on a bond between two like atoms of a non-metal or metalloid to those atoms.", "Electrons between the atoms, as in an electride, count as an atom's unless the density has a maximum there.", "The values leave out spin–orbit coupling."], "values": {"mean_charges_e": {"Li": 0.85, "Au": -1.62, "Ga": -0.09}, "mean_basin_volumes_Å3": {"Li": 3.5, "Au": 31.8, "Ga": 20.0}}, "structure": {"cell": {"a": 6.172}, "sites": [["Li", "4a", 0, 0, 0], ["Li", "4c", 0.25, 0.25, 0.25], ["Au", "4b", 0.5, 0.5, 0.5], ["Ga", "4d", 0.75, 0.75, 0.75]], "relaxed_in": "r²SCAN", "starting_structure": "a measured one from the Crystallography Open Database"}, "ground_state": {"method": "r²SCAN", "program": "our DFT code", "energy_above_hull_meV_per_atom": 0, "magnetic_order": "none"}, "run_times": {"this_property": ["Our DFT code, r²SCAN single point with Bader charges (4 atoms, 15×15×15 k-mesh): 8 s on 4 vCPUs (AMD EPYC)."]}}